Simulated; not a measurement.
{"formula": "BiIn2Se4", "space_group": "I4/m", "property": "band gap and magnetic moments under pressure", "method": {"name": "r²SCAN+rVV10, from cells of slightly less and more volume with the shape and atoms relaxed, at 0 K", "program": "dft", "known_error": "In our tests of r²SCAN on nine mostly stiff crystals without moments, the gap's dE/d ln V was on average 1.0 eV from the measured one and its dE/dP 7 meV per GPa, though a soft crystal's error per GPa can be many times that, and those tests say nothing of a magnet's slopes."}, "notes": ["The slopes leave out spin–orbit coupling, which can change them.", "The remaining notes are on the crystal's structure and ground state.", "Without spin–orbit coupling, the gap in r²SCAN+rVV10 of a compound of Pb, Bi or Po can be far wider than the real one, as it is in PbTe and Bi₂Te₃.", "With spin–orbit coupling a gap in r²SCAN+rVV10 is usually too narrow, so it needn't be nearer the real one than the gap without.", "r²SCAN+rVV10 can choose the wrong magnetic order, or give one to a crystal that really has none."], "caution": "Some of these results are doubtful; see the notes after them.", "values": {"gap_slope_with_pressure_meV_per_GPa": -119, "gap_slope_with_log_volume_eV": 2.58, "least_direct_gap_slope_with_log_volume_eV": 0.82, "log_moment_slope_with_log_volume": 0.31, "hydrostatic_bulk_modulus_GPa": 21.6}, "structure": {"cell": {"a": 7.779, "c": 6.863}, "sites": [["Bi", "2a", 0, 0, 0], ["In", "4d", 0, 0.5, 0.25], ["Se", "8h", 0.1889, 0.3306, 0]], "relaxed_in": "r²SCAN+rVV10", "starting_structure": "a calculated one from the Alexandria database"}, "ground_state": {"method": "r²SCAN+rVV10", "program": "dft", "energy_above_hull_meV_per_atom": 82, "band_gap_eV": 1.11, "band_gap_with_spin_orbit_eV": 0.84, "magnetic_order": "antiferromagnetic"}, "notes_on_the_results": {"notes": ["With 2% less and more volume (steps of 0.02 in ln V), and the shape and atoms relaxed, in the same magnetic order, the pressure changes by +0.46 and −0.40 GPa, which is a bulk modulus of 21.6 GPa. Each 1% of volume changes a by 0.41% and c by 0.19%.", "The r²SCAN+rVV10 gap changes by −52 meV when squeezed and by +51 meV when stretched, so dE/d ln V is 2.58 eV and dE/dP is −119.0 meV per GPa.", "The least direct gap changes by −17 meV when squeezed and by +16 meV when stretched, so its dE/d ln V is 0.82 eV and its dE/dP is −38.0 meV per GPa.", "The integral of the spin density's size, which is 0.15 μB per atom, changes by −0.63% when squeezed and by +0.59% when stretched, so d ln m/d ln V is 0.31.", "A slope of under 1 eV in the volume is within the method's error, so even its sign is unsure.", "The remaining notes are on the crystal's structure and ground state.", "The crystal lies 82 meV per atom above another structure of this formula, one built by analogy with a form of BiGa₂Se₄, in space group P4/nnc."]}, "run_times": {"this_property": ["r²SCAN+rVV10 relaxation in a fixed cell, 7 runs (14 atoms, 96 k-points, spin-polarised): from 14 s (1 step) to 23 s (4 steps) on 16 vCPUs (AMD EPYC), summing to 2.4 min.", "r²SCAN+rVV10 single point with band energies, 3 runs (14 atoms, 96 k-points, bands at 35 k-points, spin-polarised): 15 to 44 s each on 16 vCPUs, summing to 79 s.", "Together these used 59 vCPU-minutes."]}}